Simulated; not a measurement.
{"series": "dissociative adsorption, as the face changes (reaction: H₂O(g) → OH* + H*; crystal: Ge; cover of the other sites: H)", "what_changes": "the face", "about": "These values are gathered from the members' own records, and the series may have further members that aren't given here. A pair of members is compared in the methods that have both. The methods disagree on it if two put it in opposite orders, each by more than any stated margin, and it's otherwise too close to tell if one is within that margin. Signs are counted likewise. A percentage is null where the mean size is within the margin. Agreement between methods doesn't show that they're right.", "quantities": [{"quantity": "the barrier from the lowest earlier minimum on the surface to the saddle, in eV", "methods_and_checks": ["Plane-wave PAW DFT on slabs in the DFT code, with no zero-point terms. A learned potential proposed the structures, r²SCAN+rVV10 converged them, and any other method is a single point on those. This sort of step missed our check against measurements. Against 3 measured activation energies of hydrides' and HCl's sticking on Si(001) and Ge(001), with zero-point terms added and the lowest of our mechanisms for each, r²SCAN+rVV10 was off by 0.33 eV on average (98% of their mean size), and too low in each. On the same structures the error was 0.26 eV (77%) in HSE06-D3(BJ), 0.21 eV (62%) in rev-vdW-DF2, 0.19 eV (57%) in RPBE. An apparent activation energy of sticking is only a rough measure of the saddle's energy from the gas. RPBE has no dispersion term, so can put a state that dispersion binds, as it does a large adsorbed molecule, far too high. The methods' agreement is therefore also counted without it. A value “on a cluster” is a hybrid's on the slab, corrected to the named method on a cluster that is cut from it, and so isn't independent of that hybrid's."], "members": [{"member": "(001)-2×1, at the two atoms of one dimer (bare Ge and bare Ge)", "r²SCAN+rVV10": 0.67, "HSE06-D3(BJ)": 0.81, "rev-vdW-DF2": 0.75, "RPBE": 0.83, "ωB97M-V on a cluster": 0.92}, {"member": "(110), at two bonded surface atoms (bare Ge and bare Ge)", "r²SCAN+rVV10": 1.04, "CCSD(T) on a cluster": 1.22, "HSE06-D3(BJ)": 1.2, "rev-vdW-DF2": 1.18, "RPBE": 1.2, "ωB97M-V on a cluster": 1.31}], "agreement": {"margin": 0.03, "all methods but RPBE and ωB97M-V on a cluster and CCSD(T) on a cluster": {"on_each_member's_sign": {"agree": 2, "disagree": 0}, "on_each_pair's_order": {"agree": 1, "disagree": 0}}, "all methods": {"on_each_member's_sign": {"agree": 2, "disagree": 0}, "on_each_pair's_order": {"agree": 1, "disagree": 0}}, "HSE06-D3(BJ) against r²SCAN+rVV10": {"on_each_member's_sign": {"agree": 2, "disagree": 0}, "on_each_pair's_order": {"agree": 1, "disagree": 0}, "mean_difference": 0.15, "mean_absolute_difference_as_percent_of_the_mean_size": 17.5, "mean_absolute_difference_in_changes_between_members_as_percent_of_their_mean_size": 5.4}, "rev-vdW-DF2 against r²SCAN+rVV10": {"on_each_member's_sign": {"agree": 2, "disagree": 0}, "on_each_pair's_order": {"agree": 1, "disagree": 0}, "mean_difference": 0.11, "mean_absolute_difference_as_percent_of_the_mean_size": 12.9, "mean_absolute_difference_in_changes_between_members_as_percent_of_their_mean_size": 16.2}, "RPBE against r²SCAN+rVV10": {"on_each_member's_sign": {"agree": 2, "disagree": 0}, "on_each_pair's_order": {"agree": 1, "disagree": 0}, "mean_difference": 0.16, "mean_absolute_difference_as_percent_of_the_mean_size": 18.7, "mean_absolute_difference_in_changes_between_members_as_percent_of_their_mean_size": 0.0}, "ωB97M-V on a cluster against r²SCAN+rVV10": {"on_each_member's_sign": {"agree": 2, "disagree": 0}, "on_each_pair's_order": {"agree": 1, "disagree": 0}, "mean_difference": 0.26, "mean_absolute_difference_as_percent_of_the_mean_size": 30.4, "mean_absolute_difference_in_changes_between_members_as_percent_of_their_mean_size": 5.4}}}, {"quantity": "the largest rise on the whole way from the reactants to the products, any desorption included, in eV", "methods_and_checks": ["Plane-wave PAW DFT on slabs in the DFT code, with no zero-point terms. A learned potential proposed the structures, r²SCAN+rVV10 converged them, and any other method is a single point on those. This sort of step missed our check against measurements. Against 3 measured activation energies of hydrides' and HCl's sticking on Si(001) and Ge(001), with zero-point terms added and the lowest of our mechanisms for each, r²SCAN+rVV10 was off by 0.33 eV on average (98% of their mean size), and too low in each. On the same structures the error was 0.26 eV (77%) in HSE06-D3(BJ), 0.21 eV (62%) in rev-vdW-DF2, 0.19 eV (57%) in RPBE. An apparent activation energy of sticking is only a rough measure of the saddle's energy from the gas. RPBE has no dispersion term, so can put a state that dispersion binds, as it does a large adsorbed molecule, far too high. The methods' agreement is therefore also counted without it. A value “on a cluster” is a hybrid's on the slab, corrected to the named method on a cluster that is cut from it, and so isn't independent of that hybrid's."], "members": [{"member": "(001)-2×1, at the two atoms of one dimer (bare Ge and bare Ge)", "r²SCAN+rVV10": 0.67, "HSE06-D3(BJ)": 0.81, "rev-vdW-DF2": 0.75, "RPBE": 0.83, "ωB97M-V on a cluster": 0.92}, {"member": "(110), at two bonded surface atoms (bare Ge and bare Ge)", "r²SCAN+rVV10": 1.04, "CCSD(T) on a cluster": 1.22, "HSE06-D3(BJ)": 1.2, "rev-vdW-DF2": 1.18, "RPBE": 1.2, "ωB97M-V on a cluster": 1.31}], "agreement": {"margin": 0.03, "all methods but RPBE and ωB97M-V on a cluster and CCSD(T) on a cluster": {"on_each_member's_sign": {"agree": 2, "disagree": 0}, "on_each_pair's_order": {"agree": 1, "disagree": 0}}, "all methods": {"on_each_member's_sign": {"agree": 2, "disagree": 0}, "on_each_pair's_order": {"agree": 1, "disagree": 0}}, "HSE06-D3(BJ) against r²SCAN+rVV10": {"on_each_member's_sign": {"agree": 2, "disagree": 0}, "on_each_pair's_order": {"agree": 1, "disagree": 0}, "mean_difference": 0.15, "mean_absolute_difference_as_percent_of_the_mean_size": 17.5, "mean_absolute_difference_in_changes_between_members_as_percent_of_their_mean_size": 5.4}, "rev-vdW-DF2 against r²SCAN+rVV10": {"on_each_member's_sign": {"agree": 2, "disagree": 0}, "on_each_pair's_order": {"agree": 1, "disagree": 0}, "mean_difference": 0.11, "mean_absolute_difference_as_percent_of_the_mean_size": 12.9, "mean_absolute_difference_in_changes_between_members_as_percent_of_their_mean_size": 16.2}, "RPBE against r²SCAN+rVV10": {"on_each_member's_sign": {"agree": 2, "disagree": 0}, "on_each_pair's_order": {"agree": 1, "disagree": 0}, "mean_difference": 0.16, "mean_absolute_difference_as_percent_of_the_mean_size": 18.7, "mean_absolute_difference_in_changes_between_members_as_percent_of_their_mean_size": 0.0}, "ωB97M-V on a cluster against r²SCAN+rVV10": {"on_each_member's_sign": {"agree": 2, "disagree": 0}, "on_each_pair's_order": {"agree": 1, "disagree": 0}, "mean_difference": 0.26, "mean_absolute_difference_as_percent_of_the_mean_size": 30.4, "mean_absolute_difference_in_changes_between_members_as_percent_of_their_mean_size": 5.4}}}, {"quantity": "the saddle's energy from the gas, in eV", "methods_and_checks": ["Plane-wave PAW DFT on slabs in the DFT code, with no zero-point terms. A learned potential proposed the structures, r²SCAN+rVV10 converged them, and any other method is a single point on those. This sort of step missed our check against measurements. Against 3 measured activation energies of hydrides' and HCl's sticking on Si(001) and Ge(001), with zero-point terms added and the lowest of our mechanisms for each, r²SCAN+rVV10 was off by 0.33 eV on average (98% of their mean size), and too low in each. On the same structures the error was 0.26 eV (77%) in HSE06-D3(BJ), 0.21 eV (62%) in rev-vdW-DF2, 0.19 eV (57%) in RPBE. An apparent activation energy of sticking is only a rough measure of the saddle's energy from the gas. RPBE has no dispersion term, so can put a state that dispersion binds, as it does a large adsorbed molecule, far too high. The methods' agreement is therefore also counted without it. A value “on a cluster” is a hybrid's on the slab, corrected to the named method on a cluster that is cut from it, and so isn't independent of that hybrid's."], "members": [{"member": "(001)-2×1, at the two atoms of one dimer (bare Ge and bare Ge)", "r²SCAN+rVV10": 0.07, "HSE06-D3(BJ)": 0.27, "rev-vdW-DF2": 0.28, "RPBE": 0.62, "ωB97M-V on a cluster": 0.29}, {"member": "(110), at two bonded surface atoms (bare Ge and bare Ge)", "r²SCAN+rVV10": 0.34, "CCSD(T) on a cluster": 0.59, "HSE06-D3(BJ)": 0.54, "rev-vdW-DF2": 0.59, "RPBE": 0.98, "ωB97M-V on a cluster": 0.57}], "agreement": {"margin": 0.03, "all methods but RPBE and ωB97M-V on a cluster and CCSD(T) on a cluster": {"on_each_member's_sign": {"agree": 2, "disagree": 0}, "on_each_pair's_order": {"agree": 1, "disagree": 0}}, "all methods": {"on_each_member's_sign": {"agree": 2, "disagree": 0}, "on_each_pair's_order": {"agree": 1, "disagree": 0}}, "HSE06-D3(BJ) against r²SCAN+rVV10": {"on_each_member's_sign": {"agree": 2, "disagree": 0}, "on_each_pair's_order": {"agree": 1, "disagree": 0}, "mean_difference": 0.2, "mean_absolute_difference_as_percent_of_the_mean_size": 97.6, "mean_absolute_difference_in_changes_between_members_as_percent_of_their_mean_size": 0.0}, "rev-vdW-DF2 against r²SCAN+rVV10": {"on_each_member's_sign": {"agree": 2, "disagree": 0}, "on_each_pair's_order": {"agree": 1, "disagree": 0}, "mean_difference": 0.23, "mean_absolute_difference_as_percent_of_the_mean_size": 112.2, "mean_absolute_difference_in_changes_between_members_as_percent_of_their_mean_size": 14.8}, "RPBE against r²SCAN+rVV10": {"on_each_member's_sign": {"agree": 2, "disagree": 0}, "on_each_pair's_order": {"agree": 1, "disagree": 0}, "mean_difference": 0.595, "mean_absolute_difference_as_percent_of_the_mean_size": 290.2, "mean_absolute_difference_in_changes_between_members_as_percent_of_their_mean_size": 33.3}, "ωB97M-V on a cluster against r²SCAN+rVV10": {"on_each_member's_sign": {"agree": 2, "disagree": 0}, "on_each_pair's_order": {"agree": 1, "disagree": 0}, "mean_difference": 0.225, "mean_absolute_difference_as_percent_of_the_mean_size": 109.8, "mean_absolute_difference_in_changes_between_members_as_percent_of_their_mean_size": 3.7}}}, {"quantity": "the adsorption energy, in eV", "methods_and_checks": ["Plane-wave PAW DFT on slabs in the DFT code, with no zero-point terms. A learned potential proposed the structures, r²SCAN+rVV10 converged them, and any other method is a single point on those. This sort of step missed our check against measurements. Against 3 measured activation energies of hydrides' and HCl's sticking on Si(001) and Ge(001), with zero-point terms added and the lowest of our mechanisms for each, r²SCAN+rVV10 was off by 0.33 eV on average (98% of their mean size), and too low in each. On the same structures the error was 0.26 eV (77%) in HSE06-D3(BJ), 0.21 eV (62%) in rev-vdW-DF2, 0.19 eV (57%) in RPBE. An apparent activation energy of sticking is only a rough measure of the saddle's energy from the gas. RPBE has no dispersion term, so can put a state that dispersion binds, as it does a large adsorbed molecule, far too high. The methods' agreement is therefore also counted without it. A value “on a cluster” is a hybrid's on the slab, corrected to the named method on a cluster that is cut from it, and so isn't independent of that hybrid's."], "members": [{"member": "(001)-2×1, at the two atoms of one dimer (bare Ge and bare Ge)", "r²SCAN+rVV10": -0.61, "HSE06-D3(BJ)": -0.55, "rev-vdW-DF2": -0.48, "RPBE": -0.21, "ωB97M-V on a cluster": -0.63}, {"member": "(110), at two bonded surface atoms (bare Ge and bare Ge)", "r²SCAN+rVV10": -0.71, "CCSD(T) on a cluster": -0.64, "HSE06-D3(BJ)": -0.66, "rev-vdW-DF2": -0.59, "RPBE": -0.21, "ωB97M-V on a cluster": -0.74}], "agreement": {"margin": 0.03, "all methods but RPBE and ωB97M-V on a cluster and CCSD(T) on a cluster": {"on_each_member's_sign": {"agree": 2, "disagree": 0}, "on_each_pair's_order": {"agree": 1, "disagree": 0}}, "all methods": {"on_each_member's_sign": {"agree": 2, "disagree": 0}, "on_each_pair's_order": {"agree": 0, "disagree": 0, "too_close_to_tell": 1}}, "HSE06-D3(BJ) against r²SCAN+rVV10": {"on_each_member's_sign": {"agree": 2, "disagree": 0}, "on_each_pair's_order": {"agree": 1, "disagree": 0}, "mean_difference": 0.055, "mean_absolute_difference_as_percent_of_the_mean_size": 8.3, "mean_absolute_difference_in_changes_between_members_as_percent_of_their_mean_size": 10.0}, "rev-vdW-DF2 against r²SCAN+rVV10": {"on_each_member's_sign": {"agree": 2, "disagree": 0}, "on_each_pair's_order": {"agree": 1, "disagree": 0}, "mean_difference": 0.125, "mean_absolute_difference_as_percent_of_the_mean_size": 18.9, "mean_absolute_difference_in_changes_between_members_as_percent_of_their_mean_size": 10.0}, "RPBE against r²SCAN+rVV10": {"on_each_member's_sign": {"agree": 2, "disagree": 0}, "on_each_pair's_order": {"agree": 0, "disagree": 0, "too_close_to_tell": 1}, "mean_difference": 0.45, "mean_absolute_difference_as_percent_of_the_mean_size": 68.2, "mean_absolute_difference_in_changes_between_members_as_percent_of_their_mean_size": 100.0}, "ωB97M-V on a cluster against r²SCAN+rVV10": {"on_each_member's_sign": {"agree": 2, "disagree": 0}, "on_each_pair's_order": {"agree": 1, "disagree": 0}, "mean_difference": -0.025, "mean_absolute_difference_as_percent_of_the_mean_size": 3.8, "mean_absolute_difference_in_changes_between_members_as_percent_of_their_mean_size": 10.0}}}, {"quantity": "the reaction energy, in eV", "methods_and_checks": ["Plane-wave PAW DFT on slabs in the DFT code, with no zero-point terms. A learned potential proposed the structures, r²SCAN+rVV10 converged them, and any other method is a single point on those. This sort of step missed our check against measurements. Against 3 measured activation energies of hydrides' and HCl's sticking on Si(001) and Ge(001), with zero-point terms added and the lowest of our mechanisms for each, r²SCAN+rVV10 was off by 0.33 eV on average (98% of their mean size), and too low in each. On the same structures the error was 0.26 eV (77%) in HSE06-D3(BJ), 0.21 eV (62%) in rev-vdW-DF2, 0.19 eV (57%) in RPBE. An apparent activation energy of sticking is only a rough measure of the saddle's energy from the gas. RPBE has no dispersion term, so can put a state that dispersion binds, as it does a large adsorbed molecule, far too high. The methods' agreement is therefore also counted without it. A value “on a cluster” is a hybrid's on the slab, corrected to the named method on a cluster that is cut from it, and so isn't independent of that hybrid's."], "members": [{"member": "(001)-2×1, at the two atoms of one dimer (bare Ge and bare Ge)", "r²SCAN+rVV10": -1.42, "HSE06-D3(BJ)": -1.28, "rev-vdW-DF2": -1.02, "RPBE": -0.77, "ωB97M-V on a cluster": -1.42}, {"member": "(110), at two bonded surface atoms (bare Ge and bare Ge)", "r²SCAN+rVV10": -1.45, "CCSD(T) on a cluster": -1.42, "HSE06-D3(BJ)": -1.34, "rev-vdW-DF2": -1.04, "RPBE": -0.73, "ωB97M-V on a cluster": -1.45}], "agreement": {"margin": 0.03, "all methods but RPBE and ωB97M-V on a cluster and CCSD(T) on a cluster": {"on_each_member's_sign": {"agree": 2, "disagree": 0}, "on_each_pair's_order": {"agree": 0, "disagree": 0, "too_close_to_tell": 1}}, "all methods": {"on_each_member's_sign": {"agree": 2, "disagree": 0}, "on_each_pair's_order": {"agree": 0, "disagree": 1}}, "HSE06-D3(BJ) against r²SCAN+rVV10": {"on_each_member's_sign": {"agree": 2, "disagree": 0}, "on_each_pair's_order": {"agree": 0, "disagree": 0, "too_close_to_tell": 1}, "mean_difference": 0.125, "mean_absolute_difference_as_percent_of_the_mean_size": 8.7, "mean_absolute_difference_in_changes_between_members_as_percent_of_their_mean_size": 100.0}, "rev-vdW-DF2 against r²SCAN+rVV10": {"on_each_member's_sign": {"agree": 2, "disagree": 0}, "on_each_pair's_order": {"agree": 0, "disagree": 0, "too_close_to_tell": 1}, "mean_difference": 0.405, "mean_absolute_difference_as_percent_of_the_mean_size": 28.2, "mean_absolute_difference_in_changes_between_members_as_percent_of_their_mean_size": 33.3}, "RPBE against r²SCAN+rVV10": {"on_each_member's_sign": {"agree": 2, "disagree": 0}, "on_each_pair's_order": {"agree": 0, "disagree": 0, "too_close_to_tell": 1}, "mean_difference": 0.685, "mean_absolute_difference_as_percent_of_the_mean_size": 47.7, "mean_absolute_difference_in_changes_between_members_as_percent_of_their_mean_size": 233.3}, "ωB97M-V on a cluster against r²SCAN+rVV10": {"on_each_member's_sign": {"agree": 2, "disagree": 0}, "on_each_pair's_order": {"agree": 0, "disagree": 0, "too_close_to_tell": 1}, "mean_difference": 0.0, "mean_absolute_difference_as_percent_of_the_mean_size": 0.0, "mean_absolute_difference_in_changes_between_members_as_percent_of_their_mean_size": 0.0}}}]}